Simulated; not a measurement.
{"formula": "Eu3Y(PO4)4", "space_group": "Cm", "property": "band gap and magnetic moments under pressure", "method": {"name": "r²SCAN, from cells of slightly less and more volume with the shape and atoms relaxed, at 0 K", "program": "dft", "known_error": "In our tests of r²SCAN on nine mostly stiff crystals without moments, the gap's dE/d ln V was on average 1.0 eV from the measured one and its dE/dP 7 meV per GPa, though a soft crystal's error per GPa can be many times that, and those tests say nothing of a magnet's slopes."}, "notes": ["The remaining notes are on the crystal's structure and ground state.", "r²SCAN puts Eu's filled 4f levels too high, which narrows the gap of a compound of divalent Eu or closes it, and its volume can be 5% too small. It also binds trivalent Eu too weakly, by about 0.6 eV for each Eu atom beyond its usual error, in our test against measurement.", "Beside the open 4f shell of trivalent Ce, Eu or Yb, the gap in r²SCAN usually opens at the 4f levels, and was 4 to 8 times too narrow in our tests on five oxides.", "r²SCAN can choose the wrong magnetic order, or give one to a crystal that really has none."], "caution": "The crystal's structure or ground state is in some doubt; see the notes after the results.", "values": {"gap_slope_with_pressure_meV_per_GPa": 10.4, "gap_slope_with_log_volume_eV": -1.35, "least_direct_gap_slope_with_log_volume_eV": null, "log_moment_slope_with_log_volume": 0.19, "hydrostatic_bulk_modulus_GPa": 129}, "structure": {"cell": {"a": 9.292, "b": 7.007, "c": 9.293, "beta": 97.88}, "sites": [["Eu", "2a", 0, 0, 0], ["Eu", "2a", 0.1246, 0, 0.6234], ["Eu", "2a", 0.5, 0, 0.498], ["Y", "2a", 0.6235, 0, 0.1226], ["P", "2a", 0.2501, 0, 0.2455], ["P", "2a", 0.3756, 0, 0.8744], ["P", "2a", 0.7476, 0, 0.7503], ["P", "2a", 0.8716, 0, 0.3709], ["O", "2a", 0.2106, 0, 0.8813], ["O", "2a", 0.2401, 0, 0.4093], ["O", "2a", 0.3822, 0, 0.7093], ["O", "2a", 0.4142, 0, 0.2353], ["O", "2a", 0.7062, 0, 0.3769], ["O", "2a", 0.7376, 0, 0.9143], ["O", "2a", 0.8781, 0, 0.2057], ["O", "2a", 0.9114, 0, 0.7405], ["O", "4b", 0.1709, 0.1734, 0.1674], ["O", "4b", 0.1692, 0.3277, 0.6709], ["O", "4b", 0.449, 0.327, 0.4485], ["O", "4b", 0.4542, 0.1718, 0.9527]], "relaxed_in": "r²SCAN", "starting_structure": "a guess, made by putting other elements into another crystal's structure, and relaxing or resizing it with learned potentials"}, "ground_state": {"method": "r²SCAN", "program": "dft", "energy_above_hull_meV_per_atom": 5, "band_gap_eV": 0.63, "magnetic_order": "ferromagnetic", "kind_of_order_is_decided_in_this_method": false}, "notes_on_the_results": {"notes": ["With 2% less and more volume (steps of 0.02 in ln V), and the shape and atoms relaxed, in the same magnetic order, the pressure changes by +2.75 and −2.40 GPa, which is a bulk modulus of 129 GPa. Each 1% of volume changes a by 0.31%, b by 0.43% and c by 0.30%, and the angles too.", "The r²SCAN gap changes by +25 meV when squeezed and by −29 meV when stretched, so dE/d ln V is −1.35 eV and dE/dP is 10.4 meV per GPa.", "The least direct gap is given no slope, since the cell folds the bands of a smaller one.", "The integral of the spin density's size, which is 0.78 μB per atom, changes by −0.37% when squeezed and by +0.40% when stretched, so d ln m/d ln V is 0.19. The net moment doesn't change.", "The remaining notes are on the crystal's structure and ground state.", "Its Eu has a moment of about 6 μB, which marks it as trivalent, or nearly so. The real trivalent ion has no moment in its ground state, since its orbital moment, which is left out here, cancels its spin. r²SCAN also puts its one empty majority-spin 4f level at or just above the Fermi level, which closes any real gap or makes it far too narrow.", "The magnetic order is undecided, since the lowest states are too close to rank with confidence."]}, "run_times": {"this_property": ["r²SCAN relaxation in a fixed cell, 7 runs (24 atoms, 128 k-points, spin-polarised): from 51 s (4 steps) to 4.1 min (6 steps) on 16 vCPUs, summing to 13 min.", "r²SCAN single point with band energies, 3 runs (24 atoms, 128 k-points, spin-polarised): from 35 s (bands at 58 k-points) to 2.8 min (bands at 40 k-points) on 16 vCPUs, summing to 4.7 min.", "Together these used 4.8 vCPU-hours."]}}